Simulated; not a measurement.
{"formula": "CrO2F2", "space_group": "P2_1/c", "property": "large polarons", "method": {"name": "r²SCAN+rVV10, by Fröhlich's model and Feynman's solution of it, from the band masses, the Born charges and the vibrations at Γ, with the response to a field in r²SCAN", "program": "dft", "known_error": "In our tests on six simple semiconductors and halides, the electrons' coupling lay within 20% of the value that follows from measurements in five (listed by Devreese, arXiv:cond-mat/0004497) and was half of it in CuCl (whose measured phonon we took from memory), and holes, edges of d or f bands and compounds of Pb, Bi or Po weren't tested."}, "notes": ["Masses are in electron masses, at the polar phonons' energy from each band edge, and α is the Fröhlich coupling. The model leaves out short-range forces, which can trap a carrier whatever its α.", "Here k is in the reciprocal vectors of the cell that is given.", "The remaining notes are on the crystal's structure and ground state.", "In a chromate or an alkali metal's vanadate, the gap in r²SCAN+rVV10 can be too wide, as four were by 15 to 23% in our tests."], "caution": "The crystal's structure or ground state is in some doubt; see the notes after the results.", "structure": {"cell": {"a": 5.717, "b": 4.853, "c": 8.823, "beta": 93.06}, "sites": [["Cr", "4e", 0.1924, 0.0574, 0.3749], ["O", "4e", 0.305, 0.1755, 0.9409], ["O", "4e", 0.3969, 0.6126, 0.8134], ["F", "4e", 0.0457, 0.1759, 0.2056], ["F", "4e", 0.1527, 0.6398, 0.0474]], "relaxed_in": "r²SCAN+rVV10", "starting_structure": "a measured one from the Crystallography Open Database"}, "values": {"electron_frohlich_coupling": 7.22, "electron_polaron_binding_meV": null, "electron_polaron_mass_m_e": null, "hole_frohlich_coupling": 11.2, "hole_polaron_binding_meV": null, "hole_polaron_mass_m_e": null, "mean_longitudinal_polar_phonon_meV": 41}, "ground_state": {"method": "r²SCAN+rVV10", "program": "dft", "energy_above_hull_meV_per_atom": 115, "magnetic_order": "none"}, "notes_on_the_results": {"notes": ["ε∞ is 3.03 and ε₀ is 5.28, and 1/ε∞ − 1/ε₀, as a mean over directions, is 0.136. The longitudinal polar modes that screen most lie between 11 and 135 meV. One mean stands for them only roughly.", "Electrons, at a point near k = (0.41, 0.19, 0.33): the conductivity mass is 6.5, and α uses ⟨√m⟩² = 7.0. Summed over the polar modes, α is 7.22, and with a mean phonon of 41 meV the length √(ħ/2mω) is 3.6 Å. The polaron is bound by 345 meV, and its mass is 150. With the band's anisotropy, the coupling adds to the polaron's mass, to first order, as α = 8.37 would in a round band. By direction and band, the masses run from about 2.8 to 20 or more, so one mass stands for them only roughly. The polaron's binding and mass count as no value, since so strongly coupled a carrier may well trap itself and hop, which a large polaron's model doesn't describe.", "Holes, at a point near k = (0.43, 0.23, 0.15): the conductivity mass is 19, and α uses ⟨√m⟩² = 17. Summed over the polar modes, α is 11.20, and with a mean phonon of 42 meV the length √(ħ/2mω) is 2.3 Å. The polaron is bound by 672 meV, and its mass is 4300. By direction and band, the masses run from about 7.9 to 33 or more, so one mass stands for them only roughly. The polaron's binding and mass count as no value, since so strongly coupled a carrier may well trap itself and hop, which a large polaron's model doesn't describe. Many carriers would lie further from the edge than the band was followed, so the conductivity mass and the polaron's mass are rough.", "Each band within 0.12 eV of an edge is calculated out to 0.4 Å⁻¹ from it, and interpolated smoothly between the calculated directions. The conductivity mass is from the carriers' mean squared speed in those bands, by Boltzmann's weights. Their kT is set to two fifths of the phonons' energy, so that a parabolic band's current would be carried at that energy.", "For the coupling and the range of masses, a band is taken as a parabola in each direction, which understates α and the polaron's mass where it flattens further out. Where it doesn't reach the phonons' energy, the parabola is fitted where it comes nearest to that, and is rough. In the coupling, a split-off band counts by its Boltzmann factor at 300 K, or is left out if it's over 0.04 eV away and flat in some direction. A polaron's mass is the conductivity mass times the factor that Feynman's whole solution gives for the ellipsoid that best fits its band.", "The remaining notes are on the crystal's structure and ground state.", "Started from a learned potential's guess instead, DFT relaxes the crystal into another form, with space group P2_1/c and 13.88 Å³ per atom, which is 10 meV per atom lower, and which the energy above the hull doesn't count."]}, "run_times": {"this_property": ["r²SCAN+rVV10 finite-difference Γ-point phonons with their ground state (20 atoms, 64 k-points): 2.2 min on 16 vCPUs (AMD EPYC).", "r²SCAN DFPT permittivity and Born charges with their ground state (20 atoms, 64 k-points, 64-point k-mesh for the density and further k-points of its own for the field's response): 16 s on 16 vCPUs (AMD EPYC).", "r²SCAN+rVV10 single point with band energies, 2 runs (20 atoms, 36 k-points, bands at 393 k-points): 18 to 19 s each on 16 vCPUs (AMD EPYC).", "r²SCAN+rVV10 single point with band energies, 2 runs (20 atoms, 36 k-points, bands at 1 k-point): 10 to 12 s each on 4 vCPUs (AMD EPYC).", "Together these used 51 vCPU-minutes."]}}